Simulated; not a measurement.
{"formula": "Sr2Ag5Sn3", "space_group": "Ibam", "property": "Bader charges", "method": {"name": "r²SCAN, with Bader's analysis of the density", "program": "our DFT code", "known_error": "In our tests on over 100 crystals, our DFT code's and VASP's mean charges of an element differed by 0.01 e in the median, and by about 0.3 e at most, in perchlorates, where our DFT code's match a calculation with all the electrons."}, "notes": ["Sites are numbered by element in the order of the structure's list, and are given only where an element's atoms differ by 0.05 e or more.", "A Bader charge is not an oxidation state: in a salt it's usually smaller, and in an alloy it also counts how the atoms share the space.", "Our own script averages the atoms' charges, and gives any maximum of the density on a bond between two like atoms of a non-metal or metalloid to those atoms.", "Electrons between the atoms, as in an electride, count as an atom's unless the density has a maximum there.", "The values leave out spin–orbit coupling."], "structure": {"cell": {"a": 11.626, "b": 12.919, "c": 6.634}, "sites": [["Sr", "8j", 0.2377, 0.124, 0], ["Ag", "4a", 0, 0, 0.25], ["Ag", "8g", 0, 0.2662, 0.25], ["Ag", "8j", 0.1456, 0.3838, 0], ["Sn", "4b", 0.5, 0, 0.25], ["Sn", "8j", 0.1239, 0.865, 0]], "relaxed_in": "r²SCAN", "starting_structure": "a calculated one from the Alexandria database"}, "values": {"mean_charges_e": {"Sr": 1.43, "Ag": -0.45, "Sn": -0.2}, "charges_of_unlike_sites_e": {"Ag1": -0.47, "Ag2": -0.33, "Ag3": -0.56, "Sn1": -0.05, "Sn2": -0.28}, "mean_basin_volumes_Å3": {"Sr": 20.8, "Ag": 24.5, "Sn": 28.3}}, "ground_state": {"method": "r²SCAN", "program": "our DFT code", "energy_above_hull_meV_per_atom": 45, "magnetic_order": "none"}, "run_times": {"this_property": ["Our DFT code, r²SCAN single point with Bader charges (20 atoms, 180 k-points): 38 s on 16 vCPUs (Intel Xeon)."]}}